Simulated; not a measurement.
{"series": "The resistance that Mn adds to conductors' grain boundaries", "what_changes": "the conductor and its boundary, and with them the coverage, which is the calculated one nearest 3 guests per nm²", "about": "These values are gathered from the members' own records, and the series may have further members that aren't given here. A pair of members is compared in the methods that have both. The methods disagree on it if two put it in opposite orders, each by more than any stated margin, and it's otherwise too close to tell if one is within that margin. Signs are counted likewise. A percentage is null where the mean size is within the margin. Agreement between methods doesn't show that they're right.", "quantities": [{"quantity": "the added specific resistance, in fΩ m²", "methods_and_checks": [{"for": ["Mn at the Σ11 (113)[1-10] symmetric tilt boundary of Cu (fcc), 3.14 per nm²", "Mn at the Σ11 (332)[1-10] symmetric tilt boundary of Cu (fcc), 3.34 per nm²", "Mn at the Σ13 (320)[001] symmetric tilt boundary of Cu (fcc), 4.34 per nm²", "Mn at the Σ13 (431)[-111] symmetric tilt boundary of Cu (fcc), 3.07 per nm²", "Mn at the Σ13 (510)[001] symmetric tilt boundary of Cu (fcc), 3.07 per nm²", "Mn at the Σ17 (410)[001] symmetric tilt boundary of Cu (fcc), 3.79 per nm²", "Mn at the Σ19 (331)[1-10] symmetric tilt boundary of Cu (fcc), 3.59 per nm²", "Mn at the Σ27 (115)[1-10] symmetric tilt boundary of Cu (fcc), 3.01 per nm²", "Mn at the Σ3 (111)[1-10] symmetric tilt boundary of Cu (fcc), 3.01 per nm²", "Mn at the Σ3 (112)[1-10] symmetric tilt boundary of Cu (fcc), 3.19 per nm²", "Mn at the Σ5 (001) twist boundary of Cu (fcc), 3.13 per nm²", "Mn at the Σ5 (210)[001] symmetric tilt boundary of Cu (fcc), 3.5 per nm²", "Mn at the Σ5 (310)[001] symmetric tilt boundary of Cu (fcc), 2.47 per nm²", "Mn at the Σ7 (111) twist boundary of Cu (fcc), 2.58 per nm²", "Mn at the Σ7 (321)[-111] symmetric tilt boundary of Cu (fcc), 4.18 per nm²", "Mn at the Σ9 (114)[1-10] symmetric tilt boundary of Cu (fcc), 3.69 per nm²", "Mn at the Σ9 (221)[1-10] symmetric tilt boundary of Cu (fcc), 2.61 per nm²", "Mn at the (10-11)[1-210] symmetric tilt boundary of Ru (hcp), 2.53 per nm²", "Mn at the (10-12)[1-210] symmetric tilt boundary of Ru (hcp), 2.92 per nm²", "Mn at the (10-13)[1-210] symmetric tilt boundary of Ru (hcp), 2.25 per nm²", "Mn at the (11-21)[1-100] symmetric tilt boundary of Ru (hcp), 2.39 per nm²", "Mn at the (11-22)[1-100] symmetric tilt boundary of Ru (hcp), 4.23 per nm²", "Mn at the (11-23)[1-100] symmetric tilt boundary of Ru (hcp), 3.63 per nm²", "Mn at the (11-24)[1-100] symmetric tilt boundary of Ru (hcp), 3.1 per nm²", "Mn at the (20-21)[1-210] symmetric tilt boundary of Ru (hcp), 4.18 per nm²", "Mn at the (21-31) twin boundary of Ru (hcp), 3.21 per nm²", "Mn at the Σ11 (113)[1-10] symmetric tilt boundary of Ir (fcc), 2.72 per nm²", "Mn at the Σ11 (113)[1-10] symmetric tilt boundary of Mo (bcc), 3.04 per nm²", "Mn at the Σ11 (113)[1-10] symmetric tilt boundary of Rh (fcc), 2.78 per nm²", "Mn at the Σ11 (332)[1-10] symmetric tilt boundary of Mo (bcc), 4.3 per nm²", "Mn at the Σ13 (431)[-111] symmetric tilt boundary of Mo (bcc), 3.95 per nm²", "Mn at the Σ13 (510)[001] symmetric tilt boundary of Mo (bcc), 3.95 per nm²", "Mn at the Σ17 (530)[001] symmetric tilt boundary of Mo (bcc), 3.46 per nm²", "Mn at the Σ19 (116)[1-10] symmetric tilt boundary of Mo (bcc), 3.27 per nm²", "Mn at the Σ3 (110) twist boundary of Mo (bcc), 2.37 per nm²", "Mn at the Σ3 (111)[1-10] symmetric tilt boundary of Ir (fcc), 3.12 per nm²", "Mn at the Σ3 (111)[1-10] symmetric tilt boundary of Mo (bcc), 2.91 per nm²", "Mn at the Σ3 (111)[1-10] symmetric tilt boundary of Rh (fcc), 3.2 per nm²", "Mn at the Σ3 (112)[1-10] symmetric tilt boundary of Ir (fcc), 2.76 per nm²", "Mn at the Σ3 (112)[1-10] symmetric tilt boundary of Mo (bcc), 2.74 per nm²", "Mn at the Σ3 (112)[1-10] symmetric tilt boundary of Rh (fcc), 2.83 per nm²", "Mn at the Σ5 (001) twist boundary of Ir (fcc), 2.71 per nm²", "Mn at the Σ5 (001) twist boundary of Mo (bcc), 2.01 per nm²", "Mn at the Σ5 (001) twist boundary of Rh (fcc), 2.77 per nm²", "Mn at the Σ5 (210)[001] symmetric tilt boundary of Ir (fcc), 3.03 per nm²", "Mn at the Σ5 (210)[001] symmetric tilt boundary of Mo (bcc), 1.13 per nm²", "Mn at the Σ5 (210)[001] symmetric tilt boundary of Rh (fcc), 3.1 per nm²", "Mn at the Σ5 (310)[001] symmetric tilt boundary of Ir (fcc), 4.28 per nm²", "Mn at the Σ5 (310)[001] symmetric tilt boundary of Mo (bcc), 3.19 per nm²", "Mn at the Σ5 (310)[001] symmetric tilt boundary of Rh (fcc), 4.38 per nm²", "Mn at the Σ7 (0001) twist boundary of Ru (hcp), 2.26 per nm²", "Mn at the Σ7 (21-30)[0001] symmetric tilt boundary of Ru (hcp), 3.28 per nm²", "Mn at the Σ7 (321)[-111] symmetric tilt boundary of Ir (fcc), 3.62 per nm²", "Mn at the Σ7 (321)[-111] symmetric tilt boundary of Mo (bcc), 2.69 per nm²", "Mn at the Σ7 (321)[-111] symmetric tilt boundary of Rh (fcc), 3.7 per nm²", "Mn at the Σ9 (114)[1-10] symmetric tilt boundary of Ir (fcc), 3.19 per nm²", "Mn at the Σ9 (114)[1-10] symmetric tilt boundary of Mo (bcc), 2.37 per nm²", "Mn at the Σ9 (114)[1-10] symmetric tilt boundary of Rh (fcc), 3.26 per nm²", "Mn at the Σ9 (221)[1-10] symmetric tilt boundary of Ir (fcc), 2.25 per nm²", "Mn at the Σ9 (221)[1-10] symmetric tilt boundary of Mo (bcc), 3.36 per nm²", "Mn at the Σ9 (221)[1-10] symmetric tilt boundary of Rh (fcc), 2.31 per nm²", "Mn in place of Al at the (101)[010] symmetric tilt boundary of CuAl2 (θ phase), 4.34 per nm²", "Mn in place of Al at the (112)[1-10] symmetric tilt boundary of CuAl2 (θ phase), 1.21 per nm²", "Mn in place of Al at the (211) twin boundary of CuAl2 (θ phase), 2.71 per nm²", "Mn in place of Al at the Σ11 (113)[1-10] symmetric tilt boundary of Al3Sc (L12), 1.81 per nm²", "Mn in place of Al at the Σ3 (111)[1-10] symmetric tilt boundary of NiAl (CsCl type), 3.52 per nm²", "Mn in place of Al at the Σ3 (111)[1-10] symmetric tilt boundary of RuAl (CsCl type), 3.24 per nm²", "Mn in place of Al at the Σ3 (112)[1-10] symmetric tilt boundary of Al3Sc (L12), 1.22 per nm²", "Mn in place of Al at the Σ3 (112)[1-10] symmetric tilt boundary of NiAl (CsCl type), 2.49 per nm²", "Mn in place of Al at the Σ3 (112)[1-10] symmetric tilt boundary of RuAl (CsCl type), 2.29 per nm²", "Mn in place of Al at the Σ5 (210)[001] symmetric tilt boundary of Al3Sc (L12), 2.68 per nm²", "Mn in place of Al at the Σ5 (210)[001] symmetric tilt boundary of NiAl (CsCl type), 2.73 per nm²", "Mn in place of Al at the Σ5 (210)[001] symmetric tilt boundary of RuAl (CsCl type), 2.51 per nm²", "Mn in place of Al at the Σ5 (310)[001] symmetric tilt boundary of Al3Sc (L12), 1.89 per nm²", "Mn in place of Al at the Σ5 (310)[001] symmetric tilt boundary of CuAl2 (θ phase), 2.2 per nm²", "Mn in place of Al at the Σ5 (310)[001] symmetric tilt boundary of NiAl (CsCl type), 3.86 per nm²", "Mn in place of Al at the Σ5 (310)[001] symmetric tilt boundary of RuAl (CsCl type), 3.55 per nm²", "Mn in place of Al at the Σ7 (321)[-111] symmetric tilt boundary of NiAl (CsCl type), 3.26 per nm²", "Mn in place of Al at the Σ7 (321)[-111] symmetric tilt boundary of RuAl (CsCl type), 3.0 per nm²", "Mn in place of Al at the Σ9 (221)[1-10] symmetric tilt boundary of NiAl (CsCl type), 4.06 per nm²", "Mn in place of Al at the Σ9 (221)[1-10] symmetric tilt boundary of RuAl (CsCl type), 3.75 per nm²", "Mn in place of Co at the Σ11 (113)[1-10] symmetric tilt boundary of CoSi2 (fluorite), 2.13 per nm²", "Mn in place of Co at the Σ3 (112)[1-10] symmetric tilt boundary of CoSi2 (fluorite), 2.89 per nm²", "Mn in place of Co at the Σ5 (310)[001] symmetric tilt boundary of CoSi2 (fluorite), 1.12 per nm²", "Mn in place of Co at the Σ9 (221)[1-10] symmetric tilt boundary of CoSi2 (fluorite), 2.36 per nm²", "Mn in place of Cu at the (101)[010] symmetric tilt boundary of CuAl2 (θ phase), 4.34 per nm²", "Mn in place of Cu at the (112)[1-10] symmetric tilt boundary of CuAl2 (θ phase), 1.21 per nm²", "Mn in place of Cu at the (211) twin boundary of CuAl2 (θ phase), 2.71 per nm²", "Mn in place of Cu at the Σ5 (310)[001] symmetric tilt boundary of CuAl2 (θ phase), 2.2 per nm²", "Mn in place of Mo at the (112)[1-10] symmetric tilt boundary of MoSi2 (C11b), 2.44 per nm²", "Mn in place of Ni at the (011) twin boundary of NiSi (MnP type), 3.01 per nm²", "Mn in place of Ni at the (101) twin boundary of NiSi (MnP type), 1.98 per nm²", "Mn in place of Ni at the (110) twin boundary of NiSi (MnP type), 2.94 per nm²", "Mn in place of Ni at the (111) twin boundary of NiSi (MnP type), 2.63 per nm²", "Mn in place of Ni at the Σ3 (111)[1-10] symmetric tilt boundary of NiAl (CsCl type), 3.52 per nm²", "Mn in place of Ni at the Σ3 (112)[1-10] symmetric tilt boundary of NiAl (CsCl type), 2.49 per nm²", "Mn in place of Ni at the Σ5 (210)[001] symmetric tilt boundary of NiAl (CsCl type), 2.73 per nm²", "Mn in place of Ni at the Σ5 (310)[001] symmetric tilt boundary of NiAl (CsCl type), 3.86 per nm²", "Mn in place of Ni at the Σ7 (321)[-111] symmetric tilt boundary of NiAl (CsCl type), 3.26 per nm²", "Mn in place of Ni at the Σ9 (221)[1-10] symmetric tilt boundary of NiAl (CsCl type), 4.06 per nm²", "Mn in place of Ru at the Σ3 (111)[1-10] symmetric tilt boundary of RuAl (CsCl type), 3.24 per nm²", "Mn in place of Ru at the Σ3 (112)[1-10] symmetric tilt boundary of RuAl (CsCl type), 2.29 per nm²", "Mn in place of Ru at the Σ5 (210)[001] symmetric tilt boundary of RuAl (CsCl type), 2.51 per nm²", "Mn in place of Ru at the Σ5 (310)[001] symmetric tilt boundary of RuAl (CsCl type), 3.55 per nm²", "Mn in place of Ru at the Σ7 (321)[-111] symmetric tilt boundary of RuAl (CsCl type), 3.0 per nm²", "Mn in place of Ru at the Σ9 (221)[1-10] symmetric tilt boundary of RuAl (CsCl type), 3.75 per nm²", "Mn in place of Sc at the Σ11 (113)[1-10] symmetric tilt boundary of Al3Sc (L12), 1.81 per nm²", "Mn in place of Sc at the Σ3 (112)[1-10] symmetric tilt boundary of Al3Sc (L12), 1.22 per nm²", "Mn in place of Sc at the Σ5 (210)[001] symmetric tilt boundary of Al3Sc (L12), 2.68 per nm²", "Mn in place of Sc at the Σ5 (310)[001] symmetric tilt boundary of Al3Sc (L12), 1.89 per nm²", "Mn in place of Si at the (011) twin boundary of NiSi (MnP type), 3.01 per nm²", "Mn in place of Si at the (011) twin boundary of TiSi2 (C54), 3.53 per nm²", "Mn in place of Si at the (101) twin boundary of NiSi (MnP type), 1.98 per nm²", "Mn in place of Si at the (101) twin boundary of TiSi2 (C54), 2.49 per nm²", "Mn in place of Si at the (110) twin boundary of NiSi (MnP type), 2.94 per nm²", "Mn in place of Si at the (111) twin boundary of NiSi (MnP type), 2.63 per nm²", "Mn in place of Si at the (112)[1-10] symmetric tilt boundary of MoSi2 (C11b), 1.22 per nm²", "Mn in place of Si at the (131) twin boundary of TiSi2 (C54), 2.74 per nm²", "Mn in place of Si at the Σ11 (113)[1-10] symmetric tilt boundary of CoSi2 (fluorite), 2.13 per nm²", "Mn in place of Si at the Σ3 (112)[1-10] symmetric tilt boundary of CoSi2 (fluorite), 2.89 per nm²", "Mn in place of Si at the Σ5 (310)[001] symmetric tilt boundary of CoSi2 (fluorite), 1.12 per nm²", "Mn in place of Si at the Σ9 (221)[1-10] symmetric tilt boundary of CoSi2 (fluorite), 2.36 per nm²", "Mn in place of Ti at the (011) twin boundary of TiSi2 (C54), 3.53 per nm²", "Mn in place of Ti at the (101) twin boundary of TiSi2 (C54), 2.49 per nm²", "Mn in place of Ti at the (113) twin boundary of TiSi2 (C54), 2.79 per nm²", "Mn in place of Ti at the (131) twin boundary of TiSi2 (C54), 2.74 per nm²"], "about": "The resistance leaves out the perfect crystals' ballistic one. We found no usable measurement of what a known amount of an impurity adds to a boundary's resistance. On elemental metals' clean boundaries this method missed its lab check, as in earlier studies, since real polycrystals resisted up to several times as much. The guests are an ordered array, relaxed from the lowest site that a dilute search found."}, {"for": ["Mn in place of Si at the (113) twin boundary of TiSi2 (C54), 2.79 per nm²"], "about": "Landauer transmission from plane-wave DFT, in r²SCAN, PBEsol and LAK (the meta-GGA of Lebeda, Aschebrock and Kümmel), across one flat, ordered boundary that r²SCAN relaxed from potentials' proposals. The resistance leaves out the perfect crystals' ballistic one. We found no usable measurement of what a known amount of an impurity adds to a boundary's resistance. On elemental metals' clean boundaries this method missed its lab check, as in earlier studies, since real polycrystals resisted up to several times as much. The guests are an ordered array, relaxed from the lowest site that a dilute search found."}], "members": [{"member": "Mn at the Σ11 (113)[1-10] symmetric tilt boundary of Cu (fcc), 3.14 per nm²", "r²SCAN": 0.105, "PBEsol": 0.159, "LDA": 0.177}, {"member": "Mn at the Σ11 (332)[1-10] symmetric tilt boundary of Cu (fcc), 3.34 per nm²", "r²SCAN": 0.054, "PBEsol": 0.095, "LDA": 0.106}, {"member": "Mn at the Σ13 (320)[001] symmetric tilt boundary of Cu (fcc), 4.34 per nm²", "r²SCAN": 0.102, "PBEsol": 0.153, "LDA": 0.167}, {"member": "Mn at the Σ13 (431)[-111] symmetric tilt boundary of Cu (fcc), 3.07 per nm²", "r²SCAN": 0.042, "PBEsol": 0.083, "LDA": 0.097}, {"member": "Mn at the Σ13 (510)[001] symmetric tilt boundary of Cu (fcc), 3.07 per nm²", "r²SCAN": 0.037, "PBEsol": 0.058, "LDA": 0.065}, {"member": "Mn at the Σ17 (410)[001] symmetric tilt boundary of Cu (fcc), 3.79 per nm²", "r²SCAN": 0.031, "PBEsol": 0.06, "LDA": 0.07}, {"member": "Mn at the Σ19 (331)[1-10] symmetric tilt boundary of Cu (fcc), 3.59 per nm²", "r²SCAN": 0.093, "PBEsol": 0.13, "LDA": 0.144}, {"member": "Mn at the Σ27 (115)[1-10] symmetric tilt boundary of Cu (fcc), 3.01 per nm²", "r²SCAN": 0.077, "PBEsol": 0.101, "LDA": 0.108}, {"member": "Mn at the Σ3 (111)[1-10] symmetric tilt boundary of Cu (fcc), 3.01 per nm²", "r²SCAN": 0.0927, "PBEsol": 0.154, "LDA": 0.174}, {"member": "Mn at the Σ3 (112)[1-10] symmetric tilt boundary of Cu (fcc), 3.19 per nm²", "r²SCAN": 0.081, "PBEsol": 0.113, "LDA": 0.126}, {"member": "Mn at the Σ5 (001) twist boundary of Cu (fcc), 3.13 per nm²", "r²SCAN": 0.072, "PBEsol": 0.111, "LDA": 0.125}, {"member": "Mn at the Σ5 (210)[001] symmetric tilt boundary of Cu (fcc), 3.5 per nm²", "r²SCAN": 0.093, "PBEsol": 0.136, "LDA": 0.151}, {"member": "Mn at the Σ5 (310)[001] symmetric tilt boundary of Cu (fcc), 2.47 per nm²", "r²SCAN": 0.027, "PBEsol": 0.062, "LDA": 0.075}, {"member": "Mn at the Σ7 (111) twist boundary of Cu (fcc), 2.58 per nm²", "r²SCAN": 0.056, "PBEsol": 0.099, "LDA": 0.115}, {"member": "Mn at the Σ7 (321)[-111] symmetric tilt boundary of Cu (fcc), 4.18 per nm²", "r²SCAN": 0.049, "PBEsol": 0.101, "LDA": 0.12}, {"member": "Mn at the Σ9 (114)[1-10] symmetric tilt boundary of Cu (fcc), 3.69 per nm²", "r²SCAN": 0.088, "PBEsol": 0.119, "LDA": 0.129}, {"member": "Mn at the Σ9 (221)[1-10] symmetric tilt boundary of Cu (fcc), 2.61 per nm²", "r²SCAN": 0.029, "PBEsol": 0.07, "LDA": 0.084}, {"member": "Mn at the (10-11)[1-210] symmetric tilt boundary of Ru (hcp), 2.53 per nm²", "r²SCAN": 0.154, "PBEsol": 0.049, "LDA": 0.008}, {"member": "Mn at the (10-12)[1-210] symmetric tilt boundary of Ru (hcp), 2.92 per nm²", "r²SCAN": -0.002, "PBEsol": -0.027, "LDA": -0.025}, {"member": "Mn at the (10-13)[1-210] symmetric tilt boundary of Ru (hcp), 2.25 per nm²", "r²SCAN": 0.078, "PBEsol": 0.039, "LDA": 0.029}, {"member": "Mn at the (11-21)[1-100] symmetric tilt boundary of Ru (hcp), 2.39 per nm²", "r²SCAN": 0.086, "PBEsol": 0.048, "LDA": 0.038}, {"member": "Mn at the (11-22)[1-100] symmetric tilt boundary of Ru (hcp), 4.23 per nm²", "r²SCAN": 0.189, "PBEsol": 0.114, "LDA": 0.088}, {"member": "Mn at the (11-23)[1-100] symmetric tilt boundary of Ru (hcp), 3.63 per nm²", "r²SCAN": -0.001, "PBEsol": -0.02, "LDA": -0.02}, {"member": "Mn at the (11-24)[1-100] symmetric tilt boundary of Ru (hcp), 3.1 per nm²", "r²SCAN": -0.055, "PBEsol": -0.066, "LDA": -0.066}, {"member": "Mn at the (20-21)[1-210] symmetric tilt boundary of Ru (hcp), 4.18 per nm²", "r²SCAN": 0.202, "PBEsol": 0.136, "LDA": 0.114}, {"member": "Mn at the (21-31) twin boundary of Ru (hcp), 3.21 per nm²", "r²SCAN": 0.095, "PBEsol": 0.049, "LDA": 0.039}, {"member": "Mn at the Σ11 (113)[1-10] symmetric tilt boundary of Ir (fcc), 2.72 per nm²", "r²SCAN": 0.121, "PBEsol": 0.085, "LDA": 0.076}, {"member": "Mn at the Σ11 (113)[1-10] symmetric tilt boundary of Mo (bcc), 3.04 per nm²", "r²SCAN": 0.116, "PBEsol": 0.052, "LDA": 0.051}, {"member": "Mn at the Σ11 (113)[1-10] symmetric tilt boundary of Rh (fcc), 2.78 per nm²", "r²SCAN": 0.091, "PBEsol": 0.068, "LDA": 0.062}, {"member": "Mn at the Σ11 (332)[1-10] symmetric tilt boundary of Mo (bcc), 4.3 per nm²", "r²SCAN": -0.071, "PBEsol": -0.081, "LDA": -0.085}, {"member": "Mn at the Σ13 (431)[-111] symmetric tilt boundary of Mo (bcc), 3.95 per nm²", "r²SCAN": 0.096, "PBEsol": 0.056, "LDA": 0.049}, {"member": "Mn at the Σ13 (510)[001] symmetric tilt boundary of Mo (bcc), 3.95 per nm²", "r²SCAN": 0.13, "PBEsol": 0.067, "LDA": 0.073}, {"member": "Mn at the Σ17 (530)[001] symmetric tilt boundary of Mo (bcc), 3.46 per nm²", "r²SCAN": -0.064, "PBEsol": -0.058, "LDA": -0.056}, {"member": "Mn at the Σ19 (116)[1-10] symmetric tilt boundary of Mo (bcc), 3.27 per nm²", "r²SCAN": -0.1, "PBEsol": -0.161, "LDA": -0.157}, {"member": "Mn at the Σ3 (110) twist boundary of Mo (bcc), 2.37 per nm²", "r²SCAN": 0.136, "PBEsol": 0.085, "LDA": 0.067}, {"member": "Mn at the Σ3 (111)[1-10] symmetric tilt boundary of Ir (fcc), 3.12 per nm²", "r²SCAN": 0.22, "PBEsol": 0.151, "LDA": 0.127}, {"member": "Mn at the Σ3 (111)[1-10] symmetric tilt boundary of Mo (bcc), 2.91 per nm²", "r²SCAN": 0.041, "PBEsol": 0.049, "LDA": 0.05}, {"member": "Mn at the Σ3 (111)[1-10] symmetric tilt boundary of Rh (fcc), 3.2 per nm²", "r²SCAN": 0.156, "PBEsol": 0.104, "LDA": 0.0913}, {"member": "Mn at the Σ3 (112)[1-10] symmetric tilt boundary of Ir (fcc), 2.76 per nm²", "r²SCAN": 0.137, "PBEsol": 0.086, "LDA": 0.073}, {"member": "Mn at the Σ3 (112)[1-10] symmetric tilt boundary of Mo (bcc), 2.74 per nm²", "r²SCAN": 0.109, "PBEsol": 0.067, "LDA": 0.054}, {"member": "Mn at the Σ3 (112)[1-10] symmetric tilt boundary of Rh (fcc), 2.83 per nm²", "r²SCAN": 0.11, "PBEsol": 0.077, "LDA": 0.071}, {"member": "Mn at the Σ5 (001) twist boundary of Ir (fcc), 2.71 per nm²", "r²SCAN": 0.164, "PBEsol": 0.131, "LDA": 0.123}, {"member": "Mn at the Σ5 (001) twist boundary of Mo (bcc), 2.01 per nm²", "r²SCAN": 0.03, "PBEsol": 0.02, "LDA": 0.01}, {"member": "Mn at the Σ5 (001) twist boundary of Rh (fcc), 2.77 per nm²", "r²SCAN": 0.103, "PBEsol": 0.085, "LDA": 0.08}, {"member": "Mn at the Σ5 (210)[001] symmetric tilt boundary of Ir (fcc), 3.03 per nm²", "r²SCAN": 0.139, "PBEsol": 0.103, "LDA": 0.096}, {"member": "Mn at the Σ5 (210)[001] symmetric tilt boundary of Mo (bcc), 1.13 per nm²", "r²SCAN": -0.028, "PBEsol": -0.029, "LDA": -0.028}, {"member": "Mn at the Σ5 (210)[001] symmetric tilt boundary of Rh (fcc), 3.1 per nm²", "r²SCAN": 0.124, "PBEsol": 0.099, "LDA": 0.094}, {"member": "Mn at the Σ5 (310)[001] symmetric tilt boundary of Ir (fcc), 4.28 per nm²", "r²SCAN": -0.013, "PBEsol": -0.02, "LDA": -0.023}, {"member": "Mn at the Σ5 (310)[001] symmetric tilt boundary of Mo (bcc), 3.19 per nm²", "r²SCAN": 0.151, "PBEsol": 0.069, "LDA": 0.048}, {"member": "Mn at the Σ5 (310)[001] symmetric tilt boundary of Rh (fcc), 4.38 per nm²", "r²SCAN": 0.038, "PBEsol": 0.022, "LDA": 0.018}, {"member": "Mn at the Σ7 (0001) twist boundary of Ru (hcp), 2.26 per nm²", "r²SCAN": 0.101, "PBEsol": 0.058, "LDA": 0.045}, {"member": "Mn at the Σ7 (21-30)[0001] symmetric tilt boundary of Ru (hcp), 3.28 per nm²", "r²SCAN": 0.177, "PBEsol": 0.146, "LDA": 0.141}, {"member": "Mn at the Σ7 (321)[-111] symmetric tilt boundary of Ir (fcc), 3.62 per nm²", "r²SCAN": 0.158, "PBEsol": 0.114, "LDA": 0.1}, {"member": "Mn at the Σ7 (321)[-111] symmetric tilt boundary of Mo (bcc), 2.69 per nm²", "r²SCAN": 0.178, "PBEsol": 0.034, "LDA": 0.013}, {"member": "Mn at the Σ7 (321)[-111] symmetric tilt boundary of Rh (fcc), 3.7 per nm²", "r²SCAN": 0.136, "PBEsol": 0.108, "LDA": 0.098}, {"member": "Mn at the Σ9 (114)[1-10] symmetric tilt boundary of Ir (fcc), 3.19 per nm²", "r²SCAN": 0.11, "PBEsol": 0.082, "LDA": 0.08}, {"member": "Mn at the Σ9 (114)[1-10] symmetric tilt boundary of Mo (bcc), 2.37 per nm²", "r²SCAN": -0.01, "PBEsol": -0.011, "LDA": -0.01}, {"member": "Mn at the Σ9 (114)[1-10] symmetric tilt boundary of Rh (fcc), 3.26 per nm²", "r²SCAN": 0.163, "PBEsol": 0.138, "LDA": 0.129}, {"member": "Mn at the Σ9 (221)[1-10] symmetric tilt boundary of Ir (fcc), 2.25 per nm²", "r²SCAN": 0.131, "PBEsol": 0.086, "LDA": 0.073}, {"member": "Mn at the Σ9 (221)[1-10] symmetric tilt boundary of Mo (bcc), 3.36 per nm²", "r²SCAN": -0.041, "PBEsol": -0.088, "LDA": -0.085}, {"member": "Mn at the Σ9 (221)[1-10] symmetric tilt boundary of Rh (fcc), 2.31 per nm²", "r²SCAN": 0.093, "PBEsol": 0.065, "LDA": 0.059}, {"member": "Mn in place of Al at the (101)[010] symmetric tilt boundary of CuAl2 (θ phase), 4.34 per nm²", "r²SCAN": 0.276, "PBEsol": 0.312, "LDA": 0.317}, {"member": "Mn in place of Al at the (112)[1-10] symmetric tilt boundary of CuAl2 (θ phase), 1.21 per nm²", "r²SCAN": 0.081, "PBEsol": 0.105, "LDA": 0.111}, {"member": "Mn in place of Al at the (211) twin boundary of CuAl2 (θ phase), 2.71 per nm²", "r²SCAN": 0.208, "PBEsol": 0.239, "LDA": 0.247}, {"member": "Mn in place of Al at the Σ11 (113)[1-10] symmetric tilt boundary of Al3Sc (L12), 1.81 per nm²", "r²SCAN": -0.18, "PBEsol": 0.05, "LDA": 0.09}, {"member": "Mn in place of Al at the Σ3 (111)[1-10] symmetric tilt boundary of NiAl (CsCl type), 3.52 per nm²", "r²SCAN": 0.267, "PBEsol": 0.314, "LDA": 0.33}, {"member": "Mn in place of Al at the Σ3 (111)[1-10] symmetric tilt boundary of RuAl (CsCl type), 3.24 per nm²", "r²SCAN": 0.21, "PBEsol": 0.13, "LDA": 0.13}, {"member": "Mn in place of Al at the Σ3 (112)[1-10] symmetric tilt boundary of Al3Sc (L12), 1.22 per nm²", "r²SCAN": 0.12, "PBEsol": 0.08, "LDA": 0.08}, {"member": "Mn in place of Al at the Σ3 (112)[1-10] symmetric tilt boundary of NiAl (CsCl type), 2.49 per nm²", "r²SCAN": 0.081, "PBEsol": 0.134, "LDA": 0.152}, {"member": "Mn in place of Al at the Σ3 (112)[1-10] symmetric tilt boundary of RuAl (CsCl type), 2.29 per nm²", "r²SCAN": 0.252, "PBEsol": 0.29, "LDA": 0.317}, {"member": "Mn in place of Al at the Σ5 (210)[001] symmetric tilt boundary of Al3Sc (L12), 2.68 per nm²", "r²SCAN": 0.78, "PBEsol": 0.79, "LDA": 0.8}, {"member": "Mn in place of Al at the Σ5 (210)[001] symmetric tilt boundary of NiAl (CsCl type), 2.73 per nm²", "r²SCAN": 0.112, "PBEsol": 0.139, "LDA": 0.148}, {"member": "Mn in place of Al at the Σ5 (210)[001] symmetric tilt boundary of RuAl (CsCl type), 2.51 per nm²", "r²SCAN": 0.17, "PBEsol": 0.19, "LDA": 0.21}, {"member": "Mn in place of Al at the Σ5 (310)[001] symmetric tilt boundary of Al3Sc (L12), 1.89 per nm²", "r²SCAN": 0.19, "PBEsol": 0.1, "LDA": 0.06}, {"member": "Mn in place of Al at the Σ5 (310)[001] symmetric tilt boundary of CuAl2 (θ phase), 2.2 per nm²", "r²SCAN": 0.136, "PBEsol": 0.2, "LDA": 0.22}, {"member": "Mn in place of Al at the Σ5 (310)[001] symmetric tilt boundary of NiAl (CsCl type), 3.86 per nm²", "r²SCAN": 0.077, "PBEsol": 0.111, "LDA": 0.124}, {"member": "Mn in place of Al at the Σ5 (310)[001] symmetric tilt boundary of RuAl (CsCl type), 3.55 per nm²", "r²SCAN": 0.1, "PBEsol": 0.0, "LDA": -0.02}, {"member": "Mn in place of Al at the Σ7 (321)[-111] symmetric tilt boundary of NiAl (CsCl type), 3.26 per nm²", "r²SCAN": 0.045, "PBEsol": 0.075, "LDA": 0.085}, {"member": "Mn in place of Al at the Σ7 (321)[-111] symmetric tilt boundary of RuAl (CsCl type), 3.0 per nm²", "r²SCAN": 0.44, "PBEsol": 0.41, "LDA": 0.41}, {"member": "Mn in place of Al at the Σ9 (221)[1-10] symmetric tilt boundary of NiAl (CsCl type), 4.06 per nm²", "r²SCAN": 0.08, "PBEsol": 0.14, "LDA": 0.17}, {"member": "Mn in place of Al at the Σ9 (221)[1-10] symmetric tilt boundary of RuAl (CsCl type), 3.75 per nm²", "r²SCAN": 0.317, "PBEsol": 0.309, "LDA": 0.309}, {"member": "Mn in place of Co at the Σ11 (113)[1-10] symmetric tilt boundary of CoSi2 (fluorite), 2.13 per nm²", "r²SCAN": -0.1, "PBEsol": 0.1, "LDA": 0.09}, {"member": "Mn in place of Co at the Σ3 (112)[1-10] symmetric tilt boundary of CoSi2 (fluorite), 2.89 per nm²", "r²SCAN": 0.43, "PBEsol": 0.56, "LDA": 0.57}, {"member": "Mn in place of Co at the Σ5 (310)[001] symmetric tilt boundary of CoSi2 (fluorite), 1.12 per nm²", "r²SCAN": 0.09, "PBEsol": 0.14, "LDA": 0.15}, {"member": "Mn in place of Co at the Σ9 (221)[1-10] symmetric tilt boundary of CoSi2 (fluorite), 2.36 per nm²", "r²SCAN": -0.23, "PBEsol": -0.28, "LDA": -0.34}, {"member": "Mn in place of Cu at the (101)[010] symmetric tilt boundary of CuAl2 (θ phase), 4.34 per nm²", "r²SCAN": 0.298, "PBEsol": 0.583, "LDA": 0.714}, {"member": "Mn in place of Cu at the (112)[1-10] symmetric tilt boundary of CuAl2 (θ phase), 1.21 per nm²", "r²SCAN": 0.143, "PBEsol": 0.256, "LDA": 0.252}, {"member": "Mn in place of Cu at the (211) twin boundary of CuAl2 (θ phase), 2.71 per nm²", "r²SCAN": 0.173, "PBEsol": 0.236, "LDA": 0.248}, {"member": "Mn in place of Cu at the Σ5 (310)[001] symmetric tilt boundary of CuAl2 (θ phase), 2.2 per nm²", "r²SCAN": 0.194, "PBEsol": 0.337, "LDA": 0.394}, {"member": "Mn in place of Mo at the (112)[1-10] symmetric tilt boundary of MoSi2 (C11b), 2.44 per nm²", "r²SCAN": 8.5, "PBEsol": 8.0, "LDA": 6.6}, {"member": "Mn in place of Ni at the (011) twin boundary of NiSi (MnP type), 3.01 per nm²", "r²SCAN": 0.33, "PBEsol": 0.53, "LDA": 0.65}, {"member": "Mn in place of Ni at the (101) twin boundary of NiSi (MnP type), 1.98 per nm²", "r²SCAN": -0.03, "PBEsol": 0.23, "LDA": 0.28}, {"member": "Mn in place of Ni at the (110) twin boundary of NiSi (MnP type), 2.94 per nm²", "r²SCAN": 0.22, "PBEsol": 0.46, "LDA": 0.6}, {"member": "Mn in place of Ni at the (111) twin boundary of NiSi (MnP type), 2.63 per nm²", "r²SCAN": 0.3, "PBEsol": 0.28, "LDA": 0.29}, {"member": "Mn in place of Ni at the Σ3 (111)[1-10] symmetric tilt boundary of NiAl (CsCl type), 3.52 per nm²", "r²SCAN": 0.361, "PBEsol": 0.44, "LDA": 0.44}, {"member": "Mn in place of Ni at the Σ3 (112)[1-10] symmetric tilt boundary of NiAl (CsCl type), 2.49 per nm²", "r²SCAN": 0.176, "PBEsol": 0.219, "LDA": 0.249}, {"member": "Mn in place of Ni at the Σ5 (210)[001] symmetric tilt boundary of NiAl (CsCl type), 2.73 per nm²", "r²SCAN": 0.315, "PBEsol": 0.276, "LDA": 0.258}, {"member": "Mn in place of Ni at the Σ5 (310)[001] symmetric tilt boundary of NiAl (CsCl type), 3.86 per nm²", "r²SCAN": 0.262, "PBEsol": 0.262, "LDA": 0.267}, {"member": "Mn in place of Ni at the Σ7 (321)[-111] symmetric tilt boundary of NiAl (CsCl type), 3.26 per nm²", "r²SCAN": 0.059, "PBEsol": 0.109, "LDA": 0.129}, {"member": "Mn in place of Ni at the Σ9 (221)[1-10] symmetric tilt boundary of NiAl (CsCl type), 4.06 per nm²", "r²SCAN": 0.12, "PBEsol": 0.07, "LDA": 0.05}, {"member": "Mn in place of Ru at the Σ3 (111)[1-10] symmetric tilt boundary of RuAl (CsCl type), 3.24 per nm²", "r²SCAN": 0.14, "PBEsol": 0.03, "LDA": 0.04}, {"member": "Mn in place of Ru at the Σ3 (112)[1-10] symmetric tilt boundary of RuAl (CsCl type), 2.29 per nm²", "r²SCAN": 0.337, "PBEsol": 0.291, "LDA": 0.285}, {"member": "Mn in place of Ru at the Σ5 (210)[001] symmetric tilt boundary of RuAl (CsCl type), 2.51 per nm²", "r²SCAN": 0.34, "PBEsol": 0.33, "LDA": 0.31}, {"member": "Mn in place of Ru at the Σ5 (310)[001] symmetric tilt boundary of RuAl (CsCl type), 3.55 per nm²", "r²SCAN": -0.06, "PBEsol": -0.04, "LDA": -0.04}, {"member": "Mn in place of Ru at the Σ7 (321)[-111] symmetric tilt boundary of RuAl (CsCl type), 3.0 per nm²", "r²SCAN": 0.29, "PBEsol": 0.24, "LDA": 0.23}, {"member": "Mn in place of Ru at the Σ9 (221)[1-10] symmetric tilt boundary of RuAl (CsCl type), 3.75 per nm²", "r²SCAN": 0.502, "PBEsol": 0.396, "LDA": 0.383}, {"member": "Mn in place of Sc at the Σ11 (113)[1-10] symmetric tilt boundary of Al3Sc (L12), 1.81 per nm²", "r²SCAN": -0.06, "PBEsol": -0.03, "LDA": -0.02}, {"member": "Mn in place of Sc at the Σ3 (112)[1-10] symmetric tilt boundary of Al3Sc (L12), 1.22 per nm²", "r²SCAN": 0.14, "PBEsol": 0.14, "LDA": 0.17}, {"member": "Mn in place of Sc at the Σ5 (210)[001] symmetric tilt boundary of Al3Sc (L12), 2.68 per nm²", "r²SCAN": 0.42, "PBEsol": 0.44, "LDA": 0.46}, {"member": "Mn in place of Sc at the Σ5 (310)[001] symmetric tilt boundary of Al3Sc (L12), 1.89 per nm²", "r²SCAN": 0.34, "PBEsol": 0.31, "LDA": 0.31}, {"member": "Mn in place of Si at the (011) twin boundary of NiSi (MnP type), 3.01 per nm²", "r²SCAN": 0.45, "PBEsol": 0.47, "LDA": 0.47}, {"member": "Mn in place of Si at the (011) twin boundary of TiSi2 (C54), 3.53 per nm²", "r²SCAN": 0.89, "PBEsol": 1.05, "LDA": 1.08}, {"member": "Mn in place of Si at the (101) twin boundary of NiSi (MnP type), 1.98 per nm²", "r²SCAN": 0.79, "PBEsol": 0.74, "LDA": 0.72}, {"member": "Mn in place of Si at the (101) twin boundary of TiSi2 (C54), 2.49 per nm²", "r²SCAN": 0.295, "PBEsol": 0.228, "LDA": 0.241}, {"member": "Mn in place of Si at the (110) twin boundary of NiSi (MnP type), 2.94 per nm²", "r²SCAN": 0.48, "PBEsol": 0.48, "LDA": 0.46}, {"member": "Mn in place of Si at the (111) twin boundary of NiSi (MnP type), 2.63 per nm²", "r²SCAN": 0.26, "PBEsol": 0.29, "LDA": 0.31}, {"member": "Mn in place of Si at the (112)[1-10] symmetric tilt boundary of MoSi2 (C11b), 1.22 per nm²", "r²SCAN": 10.6, "PBEsol": 9.3, "LDA": 5.0}, {"member": "Mn in place of Si at the (113) twin boundary of TiSi2 (C54), 2.79 per nm²", "note": "The clean boundary has 1.67 fΩ m² in r²SCAN. From its start at the searched site the grains slid by 0.8 Å, and neighbours' distances changed by up to 0.8 Å. So the boundary has changed its form, and the added resistance includes that. In r²SCAN and PBEsol and LAK this cell or the clean one lacks the second, refined self-consistent run, so their difference is less sure.", "r²SCAN": 0.28, "PBEsol": 0.28, "LAK": 0.3}, {"member": "Mn in place of Si at the (131) twin boundary of TiSi2 (C54), 2.74 per nm²", "r²SCAN": 0.11, "PBEsol": 0.11, "LDA": 0.13}, {"member": "Mn in place of Si at the Σ11 (113)[1-10] symmetric tilt boundary of CoSi2 (fluorite), 2.13 per nm²", "r²SCAN": -0.52, "PBEsol": -0.41, "LDA": -0.37}, {"member": "Mn in place of Si at the Σ3 (112)[1-10] symmetric tilt boundary of CoSi2 (fluorite), 2.89 per nm²", "r²SCAN": 0.31, "PBEsol": 0.4, "LDA": 0.42}, {"member": "Mn in place of Si at the Σ5 (310)[001] symmetric tilt boundary of CoSi2 (fluorite), 1.12 per nm²", "r²SCAN": 0.22, "PBEsol": 0.24, "LDA": 0.24}, {"member": "Mn in place of Si at the Σ9 (221)[1-10] symmetric tilt boundary of CoSi2 (fluorite), 2.36 per nm²", "r²SCAN": 1.26, "PBEsol": 0.84, "LDA": 0.78}, {"member": "Mn in place of Ti at the (011) twin boundary of TiSi2 (C54), 3.53 per nm²", "r²SCAN": 0.865, "PBEsol": 1.37, "LDA": 1.36}, {"member": "Mn in place of Ti at the (101) twin boundary of TiSi2 (C54), 2.49 per nm²", "r²SCAN": 1.21, "PBEsol": 1.23, "LDA": 1.13}, {"member": "Mn in place of Ti at the (113) twin boundary of TiSi2 (C54), 2.79 per nm²", "r²SCAN": 0.25, "PBEsol": 0.46, "LDA": 0.46}, {"member": "Mn in place of Ti at the (131) twin boundary of TiSi2 (C54), 2.74 per nm²", "r²SCAN": 0.08, "PBEsol": 0.45, "LDA": 0.44}], "agreement": {"margin": 0.004, "PBEsol against r²SCAN": {"on_each_member's_sign": {"agree": 121, "disagree": 3, "too_close_to_tell": 3}, "on_each_pair's_order": {"agree": 6500, "disagree": 1159, "too_close_to_tell": 342}, "mean_difference": -0.000415, "mean_absolute_difference_as_percent_of_the_mean_size": 22.3, "mean_absolute_difference_in_changes_between_members_as_percent_of_their_mean_size": 24.2}, "LDA against r²SCAN": {"on_each_member's_sign": {"agree": 120, "disagree": 4, "too_close_to_tell": 2}, "on_each_pair's_order": {"agree": 6163, "disagree": 1407, "too_close_to_tell": 305}, "mean_difference": -0.042, "mean_absolute_difference_as_percent_of_the_mean_size": 40.0, "mean_absolute_difference_in_changes_between_members_as_percent_of_their_mean_size": 46.0}}}, {"quantity": "the added resistance, in % of the clean boundary's", "methods_and_checks": [{"for": ["Mn at the Σ11 (113)[1-10] symmetric tilt boundary of Cu (fcc), 3.14 per nm²", "Mn at the Σ11 (332)[1-10] symmetric tilt boundary of Cu (fcc), 3.34 per nm²", "Mn at the Σ13 (320)[001] symmetric tilt boundary of Cu (fcc), 4.34 per nm²", "Mn at the Σ13 (431)[-111] symmetric tilt boundary of Cu (fcc), 3.07 per nm²", "Mn at the Σ13 (510)[001] symmetric tilt boundary of Cu (fcc), 3.07 per nm²", "Mn at the Σ17 (410)[001] symmetric tilt boundary of Cu (fcc), 3.79 per nm²", "Mn at the Σ19 (331)[1-10] symmetric tilt boundary of Cu (fcc), 3.59 per nm²", "Mn at the Σ27 (115)[1-10] symmetric tilt boundary of Cu (fcc), 3.01 per nm²", "Mn at the Σ3 (111)[1-10] symmetric tilt boundary of Cu (fcc), 3.01 per nm²", "Mn at the Σ3 (112)[1-10] symmetric tilt boundary of Cu (fcc), 3.19 per nm²", "Mn at the Σ5 (001) twist boundary of Cu (fcc), 3.13 per nm²", "Mn at the Σ5 (210)[001] symmetric tilt boundary of Cu (fcc), 3.5 per nm²", "Mn at the Σ5 (310)[001] symmetric tilt boundary of Cu (fcc), 2.47 per nm²", "Mn at the Σ7 (111) twist boundary of Cu (fcc), 2.58 per nm²", "Mn at the Σ7 (321)[-111] symmetric tilt boundary of Cu (fcc), 4.18 per nm²", "Mn at the Σ9 (114)[1-10] symmetric tilt boundary of Cu (fcc), 3.69 per nm²", "Mn at the Σ9 (221)[1-10] symmetric tilt boundary of Cu (fcc), 2.61 per nm²", "Mn at the (10-11)[1-210] symmetric tilt boundary of Ru (hcp), 2.53 per nm²", "Mn at the (10-12)[1-210] symmetric tilt boundary of Ru (hcp), 2.92 per nm²", "Mn at the (10-13)[1-210] symmetric tilt boundary of Ru (hcp), 2.25 per nm²", "Mn at the (11-21)[1-100] symmetric tilt boundary of Ru (hcp), 2.39 per nm²", "Mn at the (11-22)[1-100] symmetric tilt boundary of Ru (hcp), 4.23 per nm²", "Mn at the (11-23)[1-100] symmetric tilt boundary of Ru (hcp), 3.63 per nm²", "Mn at the (11-24)[1-100] symmetric tilt boundary of Ru (hcp), 3.1 per nm²", "Mn at the (20-21)[1-210] symmetric tilt boundary of Ru (hcp), 4.18 per nm²", "Mn at the (21-31) twin boundary of Ru (hcp), 3.21 per nm²", "Mn at the Σ11 (113)[1-10] symmetric tilt boundary of Ir (fcc), 2.72 per nm²", "Mn at the Σ11 (113)[1-10] symmetric tilt boundary of Mo (bcc), 3.04 per nm²", "Mn at the Σ11 (113)[1-10] symmetric tilt boundary of Rh (fcc), 2.78 per nm²", "Mn at the Σ11 (332)[1-10] symmetric tilt boundary of Mo (bcc), 4.3 per nm²", "Mn at the Σ13 (431)[-111] symmetric tilt boundary of Mo (bcc), 3.95 per nm²", "Mn at the Σ13 (510)[001] symmetric tilt boundary of Mo (bcc), 3.95 per nm²", "Mn at the Σ17 (530)[001] symmetric tilt boundary of Mo (bcc), 3.46 per nm²", "Mn at the Σ19 (116)[1-10] symmetric tilt boundary of Mo (bcc), 3.27 per nm²", "Mn at the Σ3 (110) twist boundary of Mo (bcc), 2.37 per nm²", "Mn at the Σ3 (111)[1-10] symmetric tilt boundary of Ir (fcc), 3.12 per nm²", "Mn at the Σ3 (111)[1-10] symmetric tilt boundary of Mo (bcc), 2.91 per nm²", "Mn at the Σ3 (111)[1-10] symmetric tilt boundary of Rh (fcc), 3.2 per nm²", "Mn at the Σ3 (112)[1-10] symmetric tilt boundary of Ir (fcc), 2.76 per nm²", "Mn at the Σ3 (112)[1-10] symmetric tilt boundary of Mo (bcc), 2.74 per nm²", "Mn at the Σ3 (112)[1-10] symmetric tilt boundary of Rh (fcc), 2.83 per nm²", "Mn at the Σ5 (001) twist boundary of Ir (fcc), 2.71 per nm²", "Mn at the Σ5 (001) twist boundary of Mo (bcc), 2.01 per nm²", "Mn at the Σ5 (001) twist boundary of Rh (fcc), 2.77 per nm²", "Mn at the Σ5 (210)[001] symmetric tilt boundary of Ir (fcc), 3.03 per nm²", "Mn at the Σ5 (210)[001] symmetric tilt boundary of Mo (bcc), 1.13 per nm²", "Mn at the Σ5 (210)[001] symmetric tilt boundary of Rh (fcc), 3.1 per nm²", "Mn at the Σ5 (310)[001] symmetric tilt boundary of Ir (fcc), 4.28 per nm²", "Mn at the Σ5 (310)[001] symmetric tilt boundary of Mo (bcc), 3.19 per nm²", "Mn at the Σ5 (310)[001] symmetric tilt boundary of Rh (fcc), 4.38 per nm²", "Mn at the Σ7 (0001) twist boundary of Ru (hcp), 2.26 per nm²", "Mn at the Σ7 (21-30)[0001] symmetric tilt boundary of Ru (hcp), 3.28 per nm²", "Mn at the Σ7 (321)[-111] symmetric tilt boundary of Ir (fcc), 3.62 per nm²", "Mn at the Σ7 (321)[-111] symmetric tilt boundary of Mo (bcc), 2.69 per nm²", "Mn at the Σ7 (321)[-111] symmetric tilt boundary of Rh (fcc), 3.7 per nm²", "Mn at the Σ9 (114)[1-10] symmetric tilt boundary of Ir (fcc), 3.19 per nm²", "Mn at the Σ9 (114)[1-10] symmetric tilt boundary of Mo (bcc), 2.37 per nm²", "Mn at the Σ9 (114)[1-10] symmetric tilt boundary of Rh (fcc), 3.26 per nm²", "Mn at the Σ9 (221)[1-10] symmetric tilt boundary of Ir (fcc), 2.25 per nm²", "Mn at the Σ9 (221)[1-10] symmetric tilt boundary of Mo (bcc), 3.36 per nm²", "Mn at the Σ9 (221)[1-10] symmetric tilt boundary of Rh (fcc), 2.31 per nm²", "Mn in place of Al at the (101)[010] symmetric tilt boundary of CuAl2 (θ phase), 4.34 per nm²", "Mn in place of Al at the (112)[1-10] symmetric tilt boundary of CuAl2 (θ phase), 1.21 per nm²", "Mn in place of Al at the (211) twin boundary of CuAl2 (θ phase), 2.71 per nm²", "Mn in place of Al at the Σ11 (113)[1-10] symmetric tilt boundary of Al3Sc (L12), 1.81 per nm²", "Mn in place of Al at the Σ3 (111)[1-10] symmetric tilt boundary of NiAl (CsCl type), 3.52 per nm²", "Mn in place of Al at the Σ3 (111)[1-10] symmetric tilt boundary of RuAl (CsCl type), 3.24 per nm²", "Mn in place of Al at the Σ3 (112)[1-10] symmetric tilt boundary of Al3Sc (L12), 1.22 per nm²", "Mn in place of Al at the Σ3 (112)[1-10] symmetric tilt boundary of NiAl (CsCl type), 2.49 per nm²", "Mn in place of Al at the Σ3 (112)[1-10] symmetric tilt boundary of RuAl (CsCl type), 2.29 per nm²", "Mn in place of Al at the Σ5 (210)[001] symmetric tilt boundary of Al3Sc (L12), 2.68 per nm²", "Mn in place of Al at the Σ5 (210)[001] symmetric tilt boundary of NiAl (CsCl type), 2.73 per nm²", "Mn in place of Al at the Σ5 (210)[001] symmetric tilt boundary of RuAl (CsCl type), 2.51 per nm²", "Mn in place of Al at the Σ5 (310)[001] symmetric tilt boundary of Al3Sc (L12), 1.89 per nm²", "Mn in place of Al at the Σ5 (310)[001] symmetric tilt boundary of CuAl2 (θ phase), 2.2 per nm²", "Mn in place of Al at the Σ5 (310)[001] symmetric tilt boundary of NiAl (CsCl type), 3.86 per nm²", "Mn in place of Al at the Σ5 (310)[001] symmetric tilt boundary of RuAl (CsCl type), 3.55 per nm²", "Mn in place of Al at the Σ7 (321)[-111] symmetric tilt boundary of NiAl (CsCl type), 3.26 per nm²", "Mn in place of Al at the Σ7 (321)[-111] symmetric tilt boundary of RuAl (CsCl type), 3.0 per nm²", "Mn in place of Al at the Σ9 (221)[1-10] symmetric tilt boundary of NiAl (CsCl type), 4.06 per nm²", "Mn in place of Al at the Σ9 (221)[1-10] symmetric tilt boundary of RuAl (CsCl type), 3.75 per nm²", "Mn in place of Co at the Σ11 (113)[1-10] symmetric tilt boundary of CoSi2 (fluorite), 2.13 per nm²", "Mn in place of Co at the Σ3 (112)[1-10] symmetric tilt boundary of CoSi2 (fluorite), 2.89 per nm²", "Mn in place of Co at the Σ5 (310)[001] symmetric tilt boundary of CoSi2 (fluorite), 1.12 per nm²", "Mn in place of Co at the Σ9 (221)[1-10] symmetric tilt boundary of CoSi2 (fluorite), 2.36 per nm²", "Mn in place of Cu at the (101)[010] symmetric tilt boundary of CuAl2 (θ phase), 4.34 per nm²", "Mn in place of Cu at the (112)[1-10] symmetric tilt boundary of CuAl2 (θ phase), 1.21 per nm²", "Mn in place of Cu at the (211) twin boundary of CuAl2 (θ phase), 2.71 per nm²", "Mn in place of Cu at the Σ5 (310)[001] symmetric tilt boundary of CuAl2 (θ phase), 2.2 per nm²", "Mn in place of Mo at the (112)[1-10] symmetric tilt boundary of MoSi2 (C11b), 2.44 per nm²", "Mn in place of Ni at the (011) twin boundary of NiSi (MnP type), 3.01 per nm²", "Mn in place of Ni at the (101) twin boundary of NiSi (MnP type), 1.98 per nm²", "Mn in place of Ni at the (110) twin boundary of NiSi (MnP type), 2.94 per nm²", "Mn in place of Ni at the (111) twin boundary of NiSi (MnP type), 2.63 per nm²", "Mn in place of Ni at the Σ3 (111)[1-10] symmetric tilt boundary of NiAl (CsCl type), 3.52 per nm²", "Mn in place of Ni at the Σ3 (112)[1-10] symmetric tilt boundary of NiAl (CsCl type), 2.49 per nm²", "Mn in place of Ni at the Σ5 (210)[001] symmetric tilt boundary of NiAl (CsCl type), 2.73 per nm²", "Mn in place of Ni at the Σ5 (310)[001] symmetric tilt boundary of NiAl (CsCl type), 3.86 per nm²", "Mn in place of Ni at the Σ7 (321)[-111] symmetric tilt boundary of NiAl (CsCl type), 3.26 per nm²", "Mn in place of Ni at the Σ9 (221)[1-10] symmetric tilt boundary of NiAl (CsCl type), 4.06 per nm²", "Mn in place of Ru at the Σ3 (111)[1-10] symmetric tilt boundary of RuAl (CsCl type), 3.24 per nm²", "Mn in place of Ru at the Σ3 (112)[1-10] symmetric tilt boundary of RuAl (CsCl type), 2.29 per nm²", "Mn in place of Ru at the Σ5 (210)[001] symmetric tilt boundary of RuAl (CsCl type), 2.51 per nm²", "Mn in place of Ru at the Σ5 (310)[001] symmetric tilt boundary of RuAl (CsCl type), 3.55 per nm²", "Mn in place of Ru at the Σ7 (321)[-111] symmetric tilt boundary of RuAl (CsCl type), 3.0 per nm²", "Mn in place of Ru at the Σ9 (221)[1-10] symmetric tilt boundary of RuAl (CsCl type), 3.75 per nm²", "Mn in place of Sc at the Σ11 (113)[1-10] symmetric tilt boundary of Al3Sc (L12), 1.81 per nm²", "Mn in place of Sc at the Σ3 (112)[1-10] symmetric tilt boundary of Al3Sc (L12), 1.22 per nm²", "Mn in place of Sc at the Σ5 (210)[001] symmetric tilt boundary of Al3Sc (L12), 2.68 per nm²", "Mn in place of Sc at the Σ5 (310)[001] symmetric tilt boundary of Al3Sc (L12), 1.89 per nm²", "Mn in place of Si at the (011) twin boundary of NiSi (MnP type), 3.01 per nm²", "Mn in place of Si at the (011) twin boundary of TiSi2 (C54), 3.53 per nm²", "Mn in place of Si at the (101) twin boundary of NiSi (MnP type), 1.98 per nm²", "Mn in place of Si at the (101) twin boundary of TiSi2 (C54), 2.49 per nm²", "Mn in place of Si at the (110) twin boundary of NiSi (MnP type), 2.94 per nm²", "Mn in place of Si at the (111) twin boundary of NiSi (MnP type), 2.63 per nm²", "Mn in place of Si at the (112)[1-10] symmetric tilt boundary of MoSi2 (C11b), 1.22 per nm²", "Mn in place of Si at the (131) twin boundary of TiSi2 (C54), 2.74 per nm²", "Mn in place of Si at the Σ11 (113)[1-10] symmetric tilt boundary of CoSi2 (fluorite), 2.13 per nm²", "Mn in place of Si at the Σ3 (112)[1-10] symmetric tilt boundary of CoSi2 (fluorite), 2.89 per nm²", "Mn in place of Si at the Σ5 (310)[001] symmetric tilt boundary of CoSi2 (fluorite), 1.12 per nm²", "Mn in place of Si at the Σ9 (221)[1-10] symmetric tilt boundary of CoSi2 (fluorite), 2.36 per nm²", "Mn in place of Ti at the (011) twin boundary of TiSi2 (C54), 3.53 per nm²", "Mn in place of Ti at the (101) twin boundary of TiSi2 (C54), 2.49 per nm²", "Mn in place of Ti at the (113) twin boundary of TiSi2 (C54), 2.79 per nm²", "Mn in place of Ti at the (131) twin boundary of TiSi2 (C54), 2.74 per nm²"], "about": "The resistance leaves out the perfect crystals' ballistic one. We found no usable measurement of what a known amount of an impurity adds to a boundary's resistance. On elemental metals' clean boundaries this method missed its lab check, as in earlier studies, since real polycrystals resisted up to several times as much. The guests are an ordered array, relaxed from the lowest site that a dilute search found."}, {"for": ["Mn in place of Si at the (113) twin boundary of TiSi2 (C54), 2.79 per nm²"], "about": "Landauer transmission from plane-wave DFT, in r²SCAN, PBEsol and LAK (the meta-GGA of Lebeda, Aschebrock and Kümmel), across one flat, ordered boundary that r²SCAN relaxed from potentials' proposals. The resistance leaves out the perfect crystals' ballistic one. We found no usable measurement of what a known amount of an impurity adds to a boundary's resistance. On elemental metals' clean boundaries this method missed its lab check, as in earlier studies, since real polycrystals resisted up to several times as much. The guests are an ordered array, relaxed from the lowest site that a dilute search found."}], "members": [{"member": "Mn at the Σ11 (113)[1-10] symmetric tilt boundary of Cu (fcc), 3.14 per nm²", "r²SCAN": 161.0, "PBEsol": 244.0, "LDA": 279.0}, {"member": "Mn at the Σ11 (332)[1-10] symmetric tilt boundary of Cu (fcc), 3.34 per nm²", "r²SCAN": 30.0, "PBEsol": 52.0, "LDA": 60.0}, {"member": "Mn at the Σ13 (320)[001] symmetric tilt boundary of Cu (fcc), 4.34 per nm²", "r²SCAN": 87.0, "PBEsol": 132.0, "LDA": 146.0}, {"member": "Mn at the Σ13 (431)[-111] symmetric tilt boundary of Cu (fcc), 3.07 per nm²", "r²SCAN": 30.0, "PBEsol": 59.0, "LDA": 71.0}, {"member": "Mn at the Σ13 (510)[001] symmetric tilt boundary of Cu (fcc), 3.07 per nm²", "r²SCAN": 33.0, "PBEsol": 52.0, "LDA": 60.0}, {"member": "Mn at the Σ17 (410)[001] symmetric tilt boundary of Cu (fcc), 3.79 per nm²", "r²SCAN": 24.0, "PBEsol": 47.0, "LDA": 56.0}, {"member": "Mn at the Σ19 (331)[1-10] symmetric tilt boundary of Cu (fcc), 3.59 per nm²", "r²SCAN": 36.0, "PBEsol": 52.0, "LDA": 59.0}, {"member": "Mn at the Σ27 (115)[1-10] symmetric tilt boundary of Cu (fcc), 3.01 per nm²", "r²SCAN": 64.0, "PBEsol": 83.0, "LDA": 91.0}, {"member": "Mn at the Σ3 (111)[1-10] symmetric tilt boundary of Cu (fcc), 3.01 per nm²", "r²SCAN": 369.0, "PBEsol": 576.0, "LDA": 690.0}, {"member": "Mn at the Σ3 (112)[1-10] symmetric tilt boundary of Cu (fcc), 3.19 per nm²", "r²SCAN": 78.0, "PBEsol": 109.0, "LDA": 124.0}, {"member": "Mn at the Σ5 (001) twist boundary of Cu (fcc), 3.13 per nm²", "r²SCAN": 46.0, "PBEsol": 69.0, "LDA": 78.0}, {"member": "Mn at the Σ5 (210)[001] symmetric tilt boundary of Cu (fcc), 3.5 per nm²", "r²SCAN": 66.0, "PBEsol": 98.0, "LDA": 110.0}, {"member": "Mn at the Σ5 (310)[001] symmetric tilt boundary of Cu (fcc), 2.47 per nm²", "r²SCAN": 18.0, "PBEsol": 41.0, "LDA": 50.0}, {"member": "Mn at the Σ7 (111) twist boundary of Cu (fcc), 2.58 per nm²", "r²SCAN": 54.0, "PBEsol": 93.0, "LDA": 111.0}, {"member": "Mn at the Σ7 (321)[-111] symmetric tilt boundary of Cu (fcc), 4.18 per nm²", "r²SCAN": 31.0, "PBEsol": 65.0, "LDA": 79.0}, {"member": "Mn at the Σ9 (114)[1-10] symmetric tilt boundary of Cu (fcc), 3.69 per nm²", "r²SCAN": 74.0, "PBEsol": 101.0, "LDA": 113.0}, {"member": "Mn at the Σ9 (221)[1-10] symmetric tilt boundary of Cu (fcc), 2.61 per nm²", "r²SCAN": 12.0, "PBEsol": 28.0, "LDA": 35.0}, {"member": "Mn at the (10-11)[1-210] symmetric tilt boundary of Ru (hcp), 2.53 per nm²", "r²SCAN": 54.0, "PBEsol": 17.0, "LDA": 3.0}, {"member": "Mn at the (10-12)[1-210] symmetric tilt boundary of Ru (hcp), 2.92 per nm²", "r²SCAN": 0.0, "PBEsol": -5.0, "LDA": -5.0}, {"member": "Mn at the (10-13)[1-210] symmetric tilt boundary of Ru (hcp), 2.25 per nm²", "r²SCAN": 24.0, "PBEsol": 12.0, "LDA": 9.0}, {"member": "Mn at the (11-21)[1-100] symmetric tilt boundary of Ru (hcp), 2.39 per nm²", "r²SCAN": 22.0, "PBEsol": 12.0, "LDA": 10.0}, {"member": "Mn at the (11-22)[1-100] symmetric tilt boundary of Ru (hcp), 4.23 per nm²", "r²SCAN": 48.0, "PBEsol": 29.0, "LDA": 22.0}, {"member": "Mn at the (11-23)[1-100] symmetric tilt boundary of Ru (hcp), 3.63 per nm²", "r²SCAN": 0.0, "PBEsol": -3.0, "LDA": -3.0}, {"member": "Mn at the (11-24)[1-100] symmetric tilt boundary of Ru (hcp), 3.1 per nm²", "r²SCAN": -7.0, "PBEsol": -9.0, "LDA": -9.0}, {"member": "Mn at the (20-21)[1-210] symmetric tilt boundary of Ru (hcp), 4.18 per nm²", "r²SCAN": 43.0, "PBEsol": 29.0, "LDA": 25.0}, {"member": "Mn at the (21-31) twin boundary of Ru (hcp), 3.21 per nm²", "r²SCAN": 12.0, "PBEsol": 6.0, "LDA": 5.0}, {"member": "Mn at the Σ11 (113)[1-10] symmetric tilt boundary of Ir (fcc), 2.72 per nm²", "r²SCAN": 43.0, "PBEsol": 31.0, "LDA": 28.0}, {"member": "Mn at the Σ11 (113)[1-10] symmetric tilt boundary of Mo (bcc), 3.04 per nm²", "r²SCAN": 13.0, "PBEsol": 6.0, "LDA": 6.0}, {"member": "Mn at the Σ11 (113)[1-10] symmetric tilt boundary of Rh (fcc), 2.78 per nm²", "r²SCAN": 47.0, "PBEsol": 34.0, "LDA": 31.0}, {"member": "Mn at the Σ11 (332)[1-10] symmetric tilt boundary of Mo (bcc), 4.3 per nm²", "r²SCAN": -8.0, "PBEsol": -9.0, "LDA": -10.0}, {"member": "Mn at the Σ13 (431)[-111] symmetric tilt boundary of Mo (bcc), 3.95 per nm²", "r²SCAN": 12.0, "PBEsol": 7.0, "LDA": 6.0}, {"member": "Mn at the Σ13 (510)[001] symmetric tilt boundary of Mo (bcc), 3.95 per nm²", "r²SCAN": 22.0, "PBEsol": 12.0, "LDA": 13.0}, {"member": "Mn at the Σ17 (530)[001] symmetric tilt boundary of Mo (bcc), 3.46 per nm²", "r²SCAN": -7.0, "PBEsol": -7.0, "LDA": -7.0}, {"member": "Mn at the Σ19 (116)[1-10] symmetric tilt boundary of Mo (bcc), 3.27 per nm²", "r²SCAN": -12.0, "PBEsol": -20.0, "LDA": -19.0}, {"member": "Mn at the Σ3 (110) twist boundary of Mo (bcc), 2.37 per nm²", "r²SCAN": 18.0, "PBEsol": 11.0, "LDA": 9.0}, {"member": "Mn at the Σ3 (111)[1-10] symmetric tilt boundary of Ir (fcc), 3.12 per nm²", "r²SCAN": 225.0, "PBEsol": 157.0, "LDA": 132.0}, {"member": "Mn at the Σ3 (111)[1-10] symmetric tilt boundary of Mo (bcc), 2.91 per nm²", "r²SCAN": 5.0, "PBEsol": 6.0, "LDA": 7.0}, {"member": "Mn at the Σ3 (111)[1-10] symmetric tilt boundary of Rh (fcc), 3.2 per nm²", "r²SCAN": 212.0, "PBEsol": 134.0, "LDA": 118.0}, {"member": "Mn at the Σ3 (112)[1-10] symmetric tilt boundary of Ir (fcc), 2.76 per nm²", "r²SCAN": 24.0, "PBEsol": 15.0, "LDA": 13.0}, {"member": "Mn at the Σ3 (112)[1-10] symmetric tilt boundary of Mo (bcc), 2.74 per nm²", "r²SCAN": 16.0, "PBEsol": 10.0, "LDA": 8.0}, {"member": "Mn at the Σ3 (112)[1-10] symmetric tilt boundary of Rh (fcc), 2.83 per nm²", "r²SCAN": 30.0, "PBEsol": 20.0, "LDA": 18.0}, {"member": "Mn at the Σ5 (001) twist boundary of Ir (fcc), 2.71 per nm²", "r²SCAN": 27.0, "PBEsol": 22.0, "LDA": 21.0}, {"member": "Mn at the Σ5 (001) twist boundary of Mo (bcc), 2.01 per nm²", "r²SCAN": 3.0, "PBEsol": 2.0, "LDA": 1.0}, {"member": "Mn at the Σ5 (001) twist boundary of Rh (fcc), 2.77 per nm²", "r²SCAN": 26.0, "PBEsol": 20.0, "LDA": 19.0}, {"member": "Mn at the Σ5 (210)[001] symmetric tilt boundary of Ir (fcc), 3.03 per nm²", "r²SCAN": 30.0, "PBEsol": 23.0, "LDA": 22.0}, {"member": "Mn at the Σ5 (210)[001] symmetric tilt boundary of Mo (bcc), 1.13 per nm²", "r²SCAN": -3.0, "PBEsol": -3.0, "LDA": -3.0}, {"member": "Mn at the Σ5 (210)[001] symmetric tilt boundary of Rh (fcc), 3.1 per nm²", "r²SCAN": 40.0, "PBEsol": 31.0, "LDA": 30.0}, {"member": "Mn at the Σ5 (310)[001] symmetric tilt boundary of Ir (fcc), 4.28 per nm²", "r²SCAN": -2.0, "PBEsol": -3.0, "LDA": -3.0}, {"member": "Mn at the Σ5 (310)[001] symmetric tilt boundary of Mo (bcc), 3.19 per nm²", "r²SCAN": 23.0, "PBEsol": 11.0, "LDA": 8.0}, {"member": "Mn at the Σ5 (310)[001] symmetric tilt boundary of Rh (fcc), 4.38 per nm²", "r²SCAN": 7.0, "PBEsol": 4.0, "LDA": 3.0}, {"member": "Mn at the Σ7 (0001) twist boundary of Ru (hcp), 2.26 per nm²", "r²SCAN": 16.0, "PBEsol": 9.0, "LDA": 7.0}, {"member": "Mn at the Σ7 (21-30)[0001] symmetric tilt boundary of Ru (hcp), 3.28 per nm²", "r²SCAN": 31.0, "PBEsol": 25.0, "LDA": 25.0}, {"member": "Mn at the Σ7 (321)[-111] symmetric tilt boundary of Ir (fcc), 3.62 per nm²", "r²SCAN": 21.0, "PBEsol": 16.0, "LDA": 14.0}, {"member": "Mn at the Σ7 (321)[-111] symmetric tilt boundary of Mo (bcc), 2.69 per nm²", "r²SCAN": 23.0, "PBEsol": 5.0, "LDA": 2.0}, {"member": "Mn at the Σ7 (321)[-111] symmetric tilt boundary of Rh (fcc), 3.7 per nm²", "r²SCAN": 27.0, "PBEsol": 21.0, "LDA": 19.0}, {"member": "Mn at the Σ9 (114)[1-10] symmetric tilt boundary of Ir (fcc), 3.19 per nm²", "r²SCAN": 20.0, "PBEsol": 15.0, "LDA": 15.0}, {"member": "Mn at the Σ9 (114)[1-10] symmetric tilt boundary of Mo (bcc), 2.37 per nm²", "r²SCAN": -1.0, "PBEsol": -1.0, "LDA": -1.0}, {"member": "Mn at the Σ9 (114)[1-10] symmetric tilt boundary of Rh (fcc), 3.26 per nm²", "r²SCAN": 40.0, "PBEsol": 33.0, "LDA": 31.0}, {"member": "Mn at the Σ9 (221)[1-10] symmetric tilt boundary of Ir (fcc), 2.25 per nm²", "r²SCAN": 21.0, "PBEsol": 14.0, "LDA": 12.0}, {"member": "Mn at the Σ9 (221)[1-10] symmetric tilt boundary of Mo (bcc), 3.36 per nm²", "r²SCAN": -5.0, "PBEsol": -10.0, "LDA": -10.0}, {"member": "Mn at the Σ9 (221)[1-10] symmetric tilt boundary of Rh (fcc), 2.31 per nm²", "r²SCAN": 23.0, "PBEsol": 16.0, "LDA": 15.0}, {"member": "Mn in place of Al at the (101)[010] symmetric tilt boundary of CuAl2 (θ phase), 4.34 per nm²", "r²SCAN": 41.0, "PBEsol": 49.0, "LDA": 51.0}, {"member": "Mn in place of Al at the (112)[1-10] symmetric tilt boundary of CuAl2 (θ phase), 1.21 per nm²", "r²SCAN": 14.0, "PBEsol": 20.0, "LDA": 22.0}, {"member": "Mn in place of Al at the (211) twin boundary of CuAl2 (θ phase), 2.71 per nm²", "r²SCAN": 23.0, "PBEsol": 28.0, "LDA": 29.0}, {"member": "Mn in place of Al at the Σ11 (113)[1-10] symmetric tilt boundary of Al3Sc (L12), 1.81 per nm²", "r²SCAN": -10.0, "PBEsol": 3.0, "LDA": 5.0}, {"member": "Mn in place of Al at the Σ3 (111)[1-10] symmetric tilt boundary of NiAl (CsCl type), 3.52 per nm²", "r²SCAN": 38.0, "PBEsol": 46.0, "LDA": 49.0}, {"member": "Mn in place of Al at the Σ3 (111)[1-10] symmetric tilt boundary of RuAl (CsCl type), 3.24 per nm²", "r²SCAN": 14.0, "PBEsol": 9.0, "LDA": 9.0}, {"member": "Mn in place of Al at the Σ3 (112)[1-10] symmetric tilt boundary of Al3Sc (L12), 1.22 per nm²", "r²SCAN": 7.0, "PBEsol": 5.0, "LDA": 4.0}, {"member": "Mn in place of Al at the Σ3 (112)[1-10] symmetric tilt boundary of NiAl (CsCl type), 2.49 per nm²", "r²SCAN": 28.0, "PBEsol": 48.0, "LDA": 56.0}, {"member": "Mn in place of Al at the Σ3 (112)[1-10] symmetric tilt boundary of RuAl (CsCl type), 2.29 per nm²", "r²SCAN": 38.0, "PBEsol": 47.0, "LDA": 51.0}, {"member": "Mn in place of Al at the Σ5 (210)[001] symmetric tilt boundary of Al3Sc (L12), 2.68 per nm²", "r²SCAN": 51.0, "PBEsol": 53.0, "LDA": 54.0}, {"member": "Mn in place of Al at the Σ5 (210)[001] symmetric tilt boundary of NiAl (CsCl type), 2.73 per nm²", "r²SCAN": 14.0, "PBEsol": 18.0, "LDA": 19.0}, {"member": "Mn in place of Al at the Σ5 (210)[001] symmetric tilt boundary of RuAl (CsCl type), 2.51 per nm²", "r²SCAN": 10.0, "PBEsol": 11.0, "LDA": 12.0}, {"member": "Mn in place of Al at the Σ5 (310)[001] symmetric tilt boundary of Al3Sc (L12), 1.89 per nm²", "r²SCAN": 11.0, "PBEsol": 6.0, "LDA": 3.0}, {"member": "Mn in place of Al at the Σ5 (310)[001] symmetric tilt boundary of CuAl2 (θ phase), 2.2 per nm²", "r²SCAN": 27.0, "PBEsol": 45.0, "LDA": 51.0}, {"member": "Mn in place of Al at the Σ5 (310)[001] symmetric tilt boundary of NiAl (CsCl type), 3.86 per nm²", "r²SCAN": 13.0, "PBEsol": 20.0, "LDA": 23.0}, {"member": "Mn in place of Al at the Σ5 (310)[001] symmetric tilt boundary of RuAl (CsCl type), 3.55 per nm²", "r²SCAN": 4.0, "PBEsol": 0.0, "LDA": -1.0}, {"member": "Mn in place of Al at the Σ7 (321)[-111] symmetric tilt boundary of NiAl (CsCl type), 3.26 per nm²", "r²SCAN": 6.0, "PBEsol": 11.0, "LDA": 12.0}, {"member": "Mn in place of Al at the Σ7 (321)[-111] symmetric tilt boundary of RuAl (CsCl type), 3.0 per nm²", "r²SCAN": 39.0, "PBEsol": 38.0, "LDA": 38.0}, {"member": "Mn in place of Al at the Σ9 (221)[1-10] symmetric tilt boundary of NiAl (CsCl type), 4.06 per nm²", "r²SCAN": 7.0, "PBEsol": 13.0, "LDA": 16.0}, {"member": "Mn in place of Al at the Σ9 (221)[1-10] symmetric tilt boundary of RuAl (CsCl type), 3.75 per nm²", "r²SCAN": 37.0, "PBEsol": 38.0, "LDA": 38.0}, {"member": "Mn in place of Co at the Σ11 (113)[1-10] symmetric tilt boundary of CoSi2 (fluorite), 2.13 per nm²", "r²SCAN": -5.0, "PBEsol": 5.0, "LDA": 5.0}, {"member": "Mn in place of Co at the Σ3 (112)[1-10] symmetric tilt boundary of CoSi2 (fluorite), 2.89 per nm²", "r²SCAN": 25.0, "PBEsol": 35.0, "LDA": 36.0}, {"member": "Mn in place of Co at the Σ5 (310)[001] symmetric tilt boundary of CoSi2 (fluorite), 1.12 per nm²", "r²SCAN": 4.0, "PBEsol": 6.0, "LDA": 7.0}, {"member": "Mn in place of Co at the Σ9 (221)[1-10] symmetric tilt boundary of CoSi2 (fluorite), 2.36 per nm²", "r²SCAN": -12.0, "PBEsol": -15.0, "LDA": -18.0}, {"member": "Mn in place of Cu at the (101)[010] symmetric tilt boundary of CuAl2 (θ phase), 4.34 per nm²", "r²SCAN": 45.0, "PBEsol": 91.0, "LDA": 114.0}, {"member": "Mn in place of Cu at the (112)[1-10] symmetric tilt boundary of CuAl2 (θ phase), 1.21 per nm²", "r²SCAN": 24.0, "PBEsol": 50.0, "LDA": 51.0}, {"member": "Mn in place of Cu at the (211) twin boundary of CuAl2 (θ phase), 2.71 per nm²", "r²SCAN": 19.0, "PBEsol": 27.0, "LDA": 29.0}, {"member": "Mn in place of Cu at the Σ5 (310)[001] symmetric tilt boundary of CuAl2 (θ phase), 2.2 per nm²", "r²SCAN": 39.0, "PBEsol": 75.0, "LDA": 91.0}, {"member": "Mn in place of Mo at the (112)[1-10] symmetric tilt boundary of MoSi2 (C11b), 2.44 per nm²", "r²SCAN": 57.0, "PBEsol": 58.0, "LDA": 48.0}, {"member": "Mn in place of Ni at the (011) twin boundary of NiSi (MnP type), 3.01 per nm²", "r²SCAN": 18.0, "PBEsol": 30.0, "LDA": 37.0}, {"member": "Mn in place of Ni at the (101) twin boundary of NiSi (MnP type), 1.98 per nm²", "r²SCAN": -2.0, "PBEsol": 14.0, "LDA": 18.0}, {"member": "Mn in place of Ni at the (110) twin boundary of NiSi (MnP type), 2.94 per nm²", "r²SCAN": 19.0, "PBEsol": 40.0, "LDA": 52.0}, {"member": "Mn in place of Ni at the (111) twin boundary of NiSi (MnP type), 2.63 per nm²", "r²SCAN": 19.0, "PBEsol": 19.0, "LDA": 20.0}, {"member": "Mn in place of Ni at the Σ3 (111)[1-10] symmetric tilt boundary of NiAl (CsCl type), 3.52 per nm²", "r²SCAN": 52.0, "PBEsol": 65.0, "LDA": 65.0}, {"member": "Mn in place of Ni at the Σ3 (112)[1-10] symmetric tilt boundary of NiAl (CsCl type), 2.49 per nm²", "r²SCAN": 61.0, "PBEsol": 78.0, "LDA": 91.0}, {"member": "Mn in place of Ni at the Σ5 (210)[001] symmetric tilt boundary of NiAl (CsCl type), 2.73 per nm²", "r²SCAN": 39.0, "PBEsol": 35.0, "LDA": 33.0}, {"member": "Mn in place of Ni at the Σ5 (310)[001] symmetric tilt boundary of NiAl (CsCl type), 3.86 per nm²", "r²SCAN": 46.0, "PBEsol": 47.0, "LDA": 49.0}, {"member": "Mn in place of Ni at the Σ7 (321)[-111] symmetric tilt boundary of NiAl (CsCl type), 3.26 per nm²", "r²SCAN": 8.0, "PBEsol": 15.0, "LDA": 19.0}, {"member": "Mn in place of Ni at the Σ9 (221)[1-10] symmetric tilt boundary of NiAl (CsCl type), 4.06 per nm²", "r²SCAN": 11.0, "PBEsol": 7.0, "LDA": 5.0}, {"member": "Mn in place of Ru at the Σ3 (111)[1-10] symmetric tilt boundary of RuAl (CsCl type), 3.24 per nm²", "r²SCAN": 9.0, "PBEsol": 2.0, "LDA": 3.0}, {"member": "Mn in place of Ru at the Σ3 (112)[1-10] symmetric tilt boundary of RuAl (CsCl type), 2.29 per nm²", "r²SCAN": 51.0, "PBEsol": 47.0, "LDA": 46.0}, {"member": "Mn in place of Ru at the Σ5 (210)[001] symmetric tilt boundary of RuAl (CsCl type), 2.51 per nm²", "r²SCAN": 19.0, "PBEsol": 19.0, "LDA": 19.0}, {"member": "Mn in place of Ru at the Σ5 (310)[001] symmetric tilt boundary of RuAl (CsCl type), 3.55 per nm²", "r²SCAN": -3.0, "PBEsol": -2.0, "LDA": -2.0}, {"member": "Mn in place of Ru at the Σ7 (321)[-111] symmetric tilt boundary of RuAl (CsCl type), 3.0 per nm²", "r²SCAN": 26.0, "PBEsol": 22.0, "LDA": 22.0}, {"member": "Mn in place of Ru at the Σ9 (221)[1-10] symmetric tilt boundary of RuAl (CsCl type), 3.75 per nm²", "r²SCAN": 59.0, "PBEsol": 48.0, "LDA": 47.0}, {"member": "Mn in place of Sc at the Σ11 (113)[1-10] symmetric tilt boundary of Al3Sc (L12), 1.81 per nm²", "r²SCAN": -4.0, "PBEsol": -2.0, "LDA": -1.0}, {"member": "Mn in place of Sc at the Σ3 (112)[1-10] symmetric tilt boundary of Al3Sc (L12), 1.22 per nm²", "r²SCAN": 8.0, "PBEsol": 8.0, "LDA": 10.0}, {"member": "Mn in place of Sc at the Σ5 (210)[001] symmetric tilt boundary of Al3Sc (L12), 2.68 per nm²", "r²SCAN": 27.0, "PBEsol": 30.0, "LDA": 31.0}, {"member": "Mn in place of Sc at the Σ5 (310)[001] symmetric tilt boundary of Al3Sc (L12), 1.89 per nm²", "r²SCAN": 19.0, "PBEsol": 18.0, "LDA": 18.0}, {"member": "Mn in place of Si at the (011) twin boundary of NiSi (MnP type), 3.01 per nm²", "r²SCAN": 24.0, "PBEsol": 26.0, "LDA": 26.0}, {"member": "Mn in place of Si at the (011) twin boundary of TiSi2 (C54), 3.53 per nm²", "r²SCAN": 108.0, "PBEsol": 134.0, "LDA": 136.0}, {"member": "Mn in place of Si at the (101) twin boundary of NiSi (MnP type), 1.98 per nm²", "r²SCAN": 47.0, "PBEsol": 46.0, "LDA": 46.0}, {"member": "Mn in place of Si at the (101) twin boundary of TiSi2 (C54), 2.49 per nm²", "r²SCAN": 30.0, "PBEsol": 24.0, "LDA": 25.0}, {"member": "Mn in place of Si at the (110) twin boundary of NiSi (MnP type), 2.94 per nm²", "r²SCAN": 41.0, "PBEsol": 41.0, "LDA": 41.0}, {"member": "Mn in place of Si at the (111) twin boundary of NiSi (MnP type), 2.63 per nm²", "r²SCAN": 17.0, "PBEsol": 20.0, "LDA": 22.0}, {"member": "Mn in place of Si at the (112)[1-10] symmetric tilt boundary of MoSi2 (C11b), 1.22 per nm²", "r²SCAN": 72.0, "PBEsol": 68.0, "LDA": 36.0}, {"member": "Mn in place of Si at the (113) twin boundary of TiSi2 (C54), 2.79 per nm²", "note": "The clean boundary has 1.67 fΩ m² in r²SCAN. From its start at the searched site the grains slid by 0.8 Å, and neighbours' distances changed by up to 0.8 Å. So the boundary has changed its form, and the added resistance includes that. In r²SCAN and PBEsol and LAK this cell or the clean one lacks the second, refined self-consistent run, so their difference is less sure.", "r²SCAN": 17.0, "PBEsol": 17.0, "LAK": 18.0}, {"member": "Mn in place of Si at the (131) twin boundary of TiSi2 (C54), 2.74 per nm²", "r²SCAN": 5.0, "PBEsol": 6.0, "LDA": 7.0}, {"member": "Mn in place of Si at the Σ11 (113)[1-10] symmetric tilt boundary of CoSi2 (fluorite), 2.13 per nm²", "r²SCAN": -26.0, "PBEsol": -22.0, "LDA": -20.0}, {"member": "Mn in place of Si at the Σ3 (112)[1-10] symmetric tilt boundary of CoSi2 (fluorite), 2.89 per nm²", "r²SCAN": 18.0, "PBEsol": 25.0, "LDA": 26.0}, {"member": "Mn in place of Si at the Σ5 (310)[001] symmetric tilt boundary of CoSi2 (fluorite), 1.12 per nm²", "r²SCAN": 9.0, "PBEsol": 11.0, "LDA": 11.0}, {"member": "Mn in place of Si at the Σ9 (221)[1-10] symmetric tilt boundary of CoSi2 (fluorite), 2.36 per nm²", "r²SCAN": 64.0, "PBEsol": 44.0, "LDA": 42.0}, {"member": "Mn in place of Ti at the (011) twin boundary of TiSi2 (C54), 3.53 per nm²", "r²SCAN": 105.0, "PBEsol": 175.0, "LDA": 172.0}, {"member": "Mn in place of Ti at the (101) twin boundary of TiSi2 (C54), 2.49 per nm²", "r²SCAN": 124.0, "PBEsol": 127.0, "LDA": 115.0}, {"member": "Mn in place of Ti at the (113) twin boundary of TiSi2 (C54), 2.79 per nm²", "r²SCAN": 15.0, "PBEsol": 27.0, "LDA": 27.0}, {"member": "Mn in place of Ti at the (131) twin boundary of TiSi2 (C54), 2.74 per nm²", "r²SCAN": 4.0, "PBEsol": 23.0, "LDA": 23.0}], "agreement": {"margin": 3.0, "PBEsol against r²SCAN": {"on_each_member's_sign": {"agree": 114, "disagree": 1, "too_close_to_tell": 12}, "on_each_pair's_order": {"agree": 6348, "disagree": 553, "too_close_to_tell": 1100}, "mean_difference": 5.02, "mean_absolute_difference_as_percent_of_the_mean_size": 39.3, "mean_absolute_difference_in_changes_between_members_as_percent_of_their_mean_size": 55.8}, "LDA against r²SCAN": {"on_each_member's_sign": {"agree": 109, "disagree": 2, "too_close_to_tell": 15}, "on_each_pair's_order": {"agree": 6010, "disagree": 778, "too_close_to_tell": 1087}, "mean_difference": 7.2, "mean_absolute_difference_as_percent_of_the_mean_size": 53.5, "mean_absolute_difference_in_changes_between_members_as_percent_of_their_mean_size": 76.1}}}]}